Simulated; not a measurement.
{"material": "amorphous SiO₂/largely crystalline HfO₂ with an oxide layer of 75% Ta and 25% Ca", "family": "dipole layers between amorphous silica and largely crystalline hafnia", "design": {"dopant": "Ca", "codopant": "Ta", "share": 75}, "added_cations_1e14_per_cm2": {"Ca": 1.81, "Ta": 5.44}, "method": "Learned potentials made this structure. NEP89 quenched the two films, and PET-MAD relaxed them, and then, with every mass set to 25 u, melted the middle of the stack at 5000 K, held it at 3200 K for 4.5 ps, cooled it to 1400 K in 9 ps and then to 100 K, and relaxed it. r²SCAN at 500 eV (PAW, Γ point, dipole correction) then relaxed it for up to 12 steps, towards 0.12 eV/Å. Atoms tagged 0 stayed where the potentials put them, and those tagged 2 moved as one body. The undoped stacks' and crystalline oxides' values were calculated beforehand in the DFT code, with the same PAW files. A threshold shift is the vacuum step of a blank, which is the same stack with a layer of HfO₂, less this stack's.", "check_against_measurements": "This method missed its check: for six elements, differences between mean shifts were 0.32 V off, where 0.25 was allowed and predicting no change gives 0.44. That supports a large change's direction, and not its size. The other quantities are unchecked. No measured shift was compared for Ca.", "limits": "There is no silicon channel, gate metal or fixed charge, and the layer was put at the interface by hand. The potentials have no explicit long-range electrostatics. PET-MAD's energies favour large dipoles more than r²SCAN's do, so it probably exaggerates differences between layers. The slab's free faces can set its gap. The melt's height is fixed by an assumed volume for each oxide, which the added thickness mostly repeats.", "note": "This is one small glass. Its step scatters from glass to glass by 0.6 to 1.2 V, depending on the layer, so only the mean of many is a prediction. A state's shares are as the DFT code divides it among the atoms, and another division would give other shares.", "zero_of_the_shifts": "The blank only adds HfO₂ to HfO₂, which should shift nothing, yet its vacuum step lies 0.26 ± 0.05 V from that of the stack with no layer, for an unknown cause. So the zero of these shifts is unsure by about that much, and those from the blank were mostly more negative than the measured ones.", "threshold_shift_of_all_cells_V": {"mean": -0.268, "standard_error": 0.07, "cells": 128, "mean_from_the_stack_with_no_layer": -0.003}, "r2SCAN": {"vacuum_step_hafnia_less_silica_eV": -1.64, "slab_gap_eV": 3.428, "highest_filled_state_shares": {"O": 0.95, "Si": 0.04, "Hf": 0.0, "Ta": 0.0, "Ca": 0.01}, "lowest_empty_state_shares": {"O": 0.36, "Si": 0.0, "Hf": 0.08, "Ta": 0.55, "Ca": 0.0}, "threshold_shift_V": -0.185, "largest_force_left_eV_per_angstrom": 0.236, "dopants": {"Ca": {"effective_coordination_number": 5.64, "oxygen_bond_angstrom": 2.381, "share_of_its_oxygens_on_Si": 0.38, "share_of_its_oxygens_on_Hf": 0.54}, "Ta": {"effective_coordination_number": 5.22, "oxygen_bond_angstrom": 1.958, "share_of_its_oxygens_on_Si": 0.12, "share_of_its_oxygens_on_Hf": 0.85}}, "Si_O_Si_bridges": 45, "oxygens_on_one_Si": 6, "O_O_bonds": 0}, "structure_from_the_learned_potentials": {"cell_angstrom": [10.5, 10.5, 29.0], "elements": "O Si O O O O O O Si Si O O O Si O O O Si O O Si O O O Si Si O Si Si Si Si O O O O O O Si Si O Si O Si O O O O O Si Si O O O Si O O O Si O O Si O Si O O Si Si O O O O O Hf O O O Hf O O O O O O O O O Hf O Hf O O O O O O O Hf O O O O O Hf O Hf O O O Hf O Hf Hf Hf O O O Hf O Hf Hf O O O Hf Hf O Hf O Hf O O Hf O O O Hf O Hf Hf Hf O Hf O O O Ta O Ta O O O Ca O O O O O O Ta O O Ta O O O Ca Ta O Ta", "tags": "1100001100011111010100011011000110001000100101011100010010010101011010002121112222112222121221221112211112122222121211112112212221221111121221111111111111111111111111111", "positions_angstrom": [[5.333, 5.45, 16.264], [0.736, 1.164, 9.172], [7.84, 9.416, 5.49], [8.157, 5.403, 7.279], [1.144, 0.239, 5.737], [3.814, 4.537, 5.477], [6.928, 8.829, 10.079], [6.885, 0.916, 9.473], [5.002, 1.686, 6.012], [2.759, 5.348, 6.44], [5.724, 2.92, 5.267], [4.016, 1.353, 11.759], [4.674, 10.14, 9.83], [4.44, 10.34, 11.425], [5.547, 4.77, 12.291], [6.686, 7.274, 12.218], [7.448, 3.324, 8.788], [9.449, 5.345, 11.243], [1.737, 1.59, 7.859], [3.201, 9.358, 11.825], [8.158, 5.497, 5.652], [0.932, 2.723, 5.539], [3.029, 6.828, 5.858], [9.106, 5.109, 9.677], [9.792, 8.403, 11.543], [9.995, 9.21, 8.542], [9.811, 8.589, 9.965], [0.157, 2.799, 11.621], [6.322, 9.556, 6.056], [4.019, 7.942, 6.474], [8.679, 4.283, 8.33], [5.122, 5.62, 9.875], [9.8, 6.823, 11.721], [1.177, 5.092, 6.339], [6.14, 9.698, 7.674], [0.122, 8.522, 5.494], [9.484, 2.219, 12.593], [4.744, 5.787, 8.336], [5.435, 4.437, 5.721], [9.903, 0.354, 8.592], [4.895, 4.345, 10.872], [5.652, 0.36, 5.396], [0.051, 3.935, 6.117], [3.385, 3.928, 11.231], [9.838, 3.474, 7.511], [5.387, 3.025, 10.067], [8.956, 8.503, 7.53], [1.434, 0.277, 10.419], [1.732, 10.131, 11.94], [6.244, 2.296, 8.92], [4.578, 7.365, 7.911], [5.369, 8.294, 5.642], [9.338, 4.465, 5.163], [6.947, 8.782, 11.713], [8.583, 6.984, 5.252], [2.973, 9.179, 6.384], [0.113, 2.4, 10.031], [1.333, 9.26, 6.341], [5.412, 1.902, 7.558], [1.6, 2.41, 12.217], [9.041, 8.372, 5.908], [5.802, 9.838, 12.204], [1.845, 1.586, 6.239], [8.477, 9.119, 12.184], [5.596, 4.886, 7.283], [3.226, 2.701, 12.302], [6.172, 9.981, 9.231], [3.397, 1.702, 5.83], [0.65, 8.929, 12.188], [3.217, 5.222, 8.023], [0.969, 8.95, 7.897], [6.674, 5.241, 5.022], [6.448, 7.675, 23.551], [3.775, 4.122, 18.37], [10.404, 5.937, 23.925], [9.757, 6.258, 15.897], [0.104, 0.773, 19.894], [9.205, 2.434, 20.244], [2.346, 9.433, 23.972], [5.151, 9.424, 23.921], [2.664, 4.178, 22.148], [10.445, 4.189, 21.961], [4.046, 2.326, 20.284], [6.62, 3.891, 18.091], [2.346, 5.927, 23.966], [7.92, 0.679, 22.16], [6.446, 0.676, 23.548], [7.592, 9.429, 23.978], [5.333, 4.289, 19.809], [10.451, 0.68, 21.964], [4.034, 9.448, 20.249], [10.396, 2.44, 23.915], [2.67, 0.678, 22.157], [10.231, 3.623, 14.985], [5.201, 7.67, 21.963], [7.923, 7.683, 22.167], [2.862, 2.271, 18.5], [10.154, 1.107, 15.191], [6.662, 8.628, 16.561], [5.194, 4.175, 21.955], [2.34, 2.432, 23.967], [1.787, 9.723, 16.361], [5.467, 0.524, 19.857], [9.811, 9.442, 20.254], [8.541, 7.786, 16.479], [10.453, 7.694, 21.972], [9.496, 3.987, 18.142], [7.917, 4.184, 22.155], [3.784, 5.927, 22.438], [7.587, 2.429, 23.966], [9.035, 5.933, 22.451], [1.196, 4.181, 23.545], [3.09, 9.296, 17.92], [5.2, 0.671, 21.96], [1.296, 2.613, 19.741], [5.149, 5.92, 23.917], [5.611, 7.695, 19.956], [6.886, 0.866, 18.039], [10.437, 7.539, 19.72], [8.622, 2.208, 14.45], [5.145, 2.428, 23.914], [4.4, 9.519, 16.111], [1.58, 0.154, 18.733], [1.202, 7.683, 23.555], [1.197, 0.682, 23.549], [6.48, 5.916, 19.843], [3.786, 9.428, 22.443], [7.592, 5.926, 23.976], [9.03, 2.433, 22.441], [1.255, 5.697, 19.533], [10.402, 9.441, 23.936], [3.781, 2.429, 22.437], [7.981, 2.792, 16.477], [4.179, 0.637, 18.2], [4.551, 7.674, 18.249], [6.033, 0.259, 16.283], [9.374, 5.895, 20.418], [6.442, 4.177, 23.543], [0.01, 4.249, 19.923], [9.039, 9.433, 22.455], [2.671, 7.68, 22.16], [2.858, 6.123, 18.307], [7.08, 3.908, 14.434], [1.605, 1.97, 16.887], [9.603, 9.388, 16.401], [6.206, 3.752, 16.163], [1.858, 0.218, 13.428], [10.363, 4.65, 16.505], [3.949, 5.946, 20.229], [1.776, 7.929, 18.744], [6.642, 2.41, 19.985], [1.697, 2.217, 14.606], [3.553, 3.008, 13.804], [0.176, 4.412, 11.639], [3.141, 7.24, 16.452], [9.577, 1.107, 18.149], [9.097, 7.431, 18.296], [4.675, 7.516, 14.269], [5.072, 7.413, 16.004], [5.202, 2.222, 16.156], [1.583, 4.984, 17.002], [6.87, 5.723, 13.293], [7.264, 6.668, 14.906], [7.258, 0.766, 14.826], [8.249, 4.988, 12.289], [2.754, 8.846, 14.459], [0.312, 0.346, 16.747], [6.619, 9.397, 19.921], [7.943, 2.421, 18.536]]}, "structure_after_r2SCAN": {"cell_angstrom": [10.5, 10.5, 29.0], "elements": "O Si O O O O O O Si Si O O O Si O O O Si O O Si O O O Si Si O Si Si Si Si O O O O O O Si Si O Si O Si O O O O O Si Si O O O Si O O O Si O O Si O Si O O Si Si O O O O O Hf O O O Hf O O O O O O O O O Hf O Hf O O O O O O O Hf O O O O O Hf O Hf O O O Hf O Hf Hf Hf O O O Hf O Hf Hf O O O Hf Hf O Hf O Hf O O Hf O O O Hf O Hf Hf Hf O Hf O O O Ta O Ta O O O Ca O O O O O O Ta O O Ta O O O Ca Ta O Ta", "tags": "1100001100011111010100011011000110001000100101011100010010010101011010002121112222112222121221221112211112122222121211112112212221221111121221111111111111111111111111111", "positions_angstrom": [[4.893, 4.872, 16.195], [0.73, 1.171, 9.152], [7.84, 9.416, 5.49], [8.157, 5.403, 7.279], [1.144, 0.239, 5.737], [3.814, 4.537, 5.477], [6.871, 8.755, 10.069], [6.902, 0.872, 9.478], [5.002, 1.686, 6.012], [2.759, 5.348, 6.44], [5.724, 2.92, 5.267], [3.888, 1.245, 11.681], [4.647, 10.107, 9.767], [4.347, 10.244, 11.349], [5.339, 4.539, 12.179], [6.685, 7.223, 12.281], [7.448, 3.324, 8.788], [9.268, 5.292, 11.279], [1.737, 1.59, 7.859], [3.114, 9.224, 11.684], [8.158, 5.497, 5.652], [0.932, 2.723, 5.539], [3.029, 6.828, 5.858], [9.092, 5.101, 9.675], [9.72, 8.343, 11.524], [9.995, 9.21, 8.542], [9.797, 8.545, 9.949], [0.026, 2.724, 11.565], [6.322, 9.556, 6.056], [4.019, 7.942, 6.474], [8.679, 4.283, 8.33], [5.063, 5.547, 9.872], [9.671, 6.769, 11.756], [1.177, 5.092, 6.339], [6.14, 9.698, 7.674], [0.122, 8.522, 5.494], [9.31, 1.988, 12.34], [4.744, 5.787, 8.336], [5.435, 4.437, 5.721], [9.903, 0.354, 8.592], [4.737, 4.202, 10.735], [5.652, 0.36, 5.396], [0.051, 3.935, 6.117], [3.218, 3.77, 11.041], [9.838, 3.474, 7.511], [5.326, 2.915, 9.995], [8.956, 8.503, 7.53], [1.378, 0.254, 10.403], [1.678, 10.066, 11.895], [6.276, 2.251, 8.894], [4.578, 7.365, 7.911], [5.369, 8.294, 5.642], [9.338, 4.465, 5.163], [6.89, 8.71, 11.703], [8.583, 6.984, 5.252], [2.973, 9.179, 6.384], [0.133, 2.444, 9.959], [1.333, 9.26, 6.341], [5.412, 1.902, 7.558], [1.461, 2.344, 12.209], [9.041, 8.372, 5.908], [5.679, 9.716, 12.16], [1.845, 1.586, 6.239], [8.416, 9.11, 12.136], [5.596, 4.886, 7.283], [3.098, 2.604, 12.194], [6.165, 9.948, 9.229], [3.397, 1.702, 5.83], [0.59, 8.864, 12.17], [3.217, 5.222, 8.023], [0.969, 8.95, 7.897], [6.674, 5.241, 5.022], [6.412, 6.936, 23.132], [3.624, 3.328, 17.979], [10.369, 5.197, 23.506], [9.688, 5.863, 15.427], [0.001, 0.04, 19.448], [9.125, 1.733, 19.811], [2.31, 8.694, 23.553], [5.115, 8.685, 23.502], [2.629, 3.438, 21.729], [10.41, 3.449, 21.542], [4.003, 1.551, 19.886], [6.468, 3.285, 17.729], [2.311, 5.188, 23.547], [7.885, -0.061, 21.742], [6.411, -0.064, 23.129], [7.557, 8.69, 23.559], [5.228, 3.616, 19.408], [10.416, -0.06, 21.546], [4.027, 8.711, 19.873], [10.361, 1.701, 23.496], [2.635, -0.062, 21.738], [9.931, 3.191, 14.818], [5.166, 6.93, 21.544], [7.888, 6.943, 21.748], [2.808, 1.471, 18.18], [10.001, 0.658, 14.797], [6.59, 8.179, 16.288], [5.158, 3.435, 21.536], [2.305, 1.692, 23.548], [1.69, 9.106, 15.933], [5.446, -0.214, 19.438], [9.77, 8.69, 19.825], [8.458, 7.267, 16.209], [10.418, 6.954, 21.553], [9.376, 3.353, 17.708], [7.882, 3.444, 21.736], [3.749, 5.187, 22.019], [7.552, 1.69, 23.548], [9.0, 5.193, 22.032], [1.161, 3.442, 23.126], [2.938, 8.558, 17.461], [5.164, -0.068, 21.541], [1.223, 1.844, 19.392], [5.114, 5.181, 23.498], [5.53, 7.005, 19.546], [6.812, 0.203, 17.654], [10.461, 6.802, 19.332], [8.418, 1.739, 14.162], [5.11, 1.688, 23.495], [4.365, 8.846, 15.541], [1.526, -0.586, 18.362], [1.167, 6.943, 23.136], [1.162, -0.058, 23.13], [6.4, 5.225, 19.501], [3.751, 8.689, 22.024], [7.557, 5.186, 23.557], [8.995, 1.694, 22.022], [1.078, 4.835, 18.63], [10.367, 8.701, 23.517], [3.746, 1.689, 22.018], [7.695, 2.176, 16.11], [4.153, -0.156, 17.764], [4.55, 7.053, 17.774], [5.88, -0.287, 15.894], [9.419, 5.17, 20.014], [6.407, 3.437, 23.124], [-0.069, 3.474, 19.476], [9.004, 8.693, 22.036], [2.636, 6.941, 21.741], [2.856, 5.346, 17.642], [6.778, 3.537, 14.204], [1.537, 1.315, 16.579], [9.531, 8.826, 15.98], [5.878, 3.218, 15.84], [1.904, 0.109, 13.378], [10.281, 4.3, 16.202], [3.85, 5.231, 19.747], [1.802, 7.148, 18.394], [6.568, 1.742, 19.577], [1.661, 2.155, 14.534], [3.492, 2.97, 13.668], [-0.053, 4.323, 11.757], [3.029, 6.769, 16.036], [9.515, 0.469, 17.699], [9.106, 6.723, 17.924], [4.765, 6.62, 13.913], [5.1, 6.881, 15.737], [4.964, 1.619, 15.814], [1.631, 4.352, 16.171], [6.498, 5.561, 13.212], [6.969, 6.068, 15.066], [7.104, 0.232, 14.453], [7.962, 4.946, 12.172], [2.689, 8.303, 14.059], [0.232, -0.196, 16.256], [6.6, 8.664, 19.512], [7.822, 1.792, 18.1]]}, "run_times": ["melt and quench of 2 cells with the learned potential PET-MAD, 64 runs (169 atoms): 2,121 to 4,996 s each on 4 vCPUs (AMD EPYC, Intel Xeon).", "r²SCAN relaxation, 128 runs (169 atoms): 104 to 1,045 s each on 16 vCPUs (AMD EPYC, Intel Xeon).", "HSE06 single point, 4 runs (169 atoms): 406 to 755 s each on 16 vCPUs (AMD EPYC)."]}